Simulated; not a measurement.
{"property": "formation energy and charge levels of a defect in a 2D semiconductor or insulator", "host": "monolayer SnS₂ (1T)", "formula": "SnS2", "defect": "F on a site of S beside a vacancy on a site of S across the layer", "symbol": "F_S–v_S(across)", "series": ["Atoms on a site of S, beside a vacancy on a site of S across the layer, in monolayer SnS₂, with what is put in changing", "Monolayers with F on the site of an anion beside a vacancy on the site of an anion across the layer, with the host changing"], "method": "Plane-wave PAW DFT in our DFT code, on a free-standing monolayer that repeats only in its plane, with no symmetry and no vibrations. r²SCAN+rVV10 made 64 rough relaxations in a cell of 36 sites at one k-point, from different sites, remade bonds, random moves and net spins, and from the lowest neutral shapes among 120 relaxations in a learned potential. The search had no starts from the learned potential PET-MAD. In 3,051 other cases its starts gave a neutral form over 0.1 eV (4% of a typical gap) below the other first starts' in 1.0%, and such a form of another defect in 2.4%. That test covered only neutral states. r²SCAN+rVV10 relaxed the lowest few at each charge in the main cell of 108 sites at Γ, and HSE06, which has no dispersion here, relaxed the lowest few of those, and each charge's shape at the next. r²SCAN+rVV10 also tried HSE06's lowest. rev-vdW-DF2 relaxed only r²SCAN+rVV10's lowest, or failing that HSE06's. Each of these three functionals has its own lattice, which is held. Forces were brought under 0.025 eV/Å. The charges from −2 to +2 were tried. The screened hybrid is a single point on HSE06's structure. It is r²SCAN with a share of exact exchange that follows the sheet's calculated screening, from 13% at short range to 100% at long range. Spin–orbit coupling is only in the values that name it, which are single points with any moment along the normal. Each listed charge's lowest state in the main cell was tested by our DFT code's search for lower electronic states. A charged cell is corrected to a lone defect by our own form of the dielectric-slab correction (after Komsa and others, Phys. Rev. X 4, 031044), with r²SCAN+rVV10's static polarisabilities and the far atoms' potentials.", "lab_check_and_known_error": "This kind missed its lab check for levels, sites and ionisation energies, and passed it for the type of doping. The levels were measured by tunnelling in Mo and W dichalcogenides on substrates, while these sheets are free, and are themselves uncertain by 0.1 to 0.35 eV. With spin–orbit shifts added, HSE06's one-electron levels missed 21 measured depths by 0.30 eV on average (14% of the gap, against a mark of 10%), mostly by being shallower, and ordered 87% of clearly different pairs rightly. Its charge transition levels missed 12 by 0.29 eV (15%), the screened hybrid's by 0.27 (14%), and both ordered only 55% rightly. HSE06 had the measured type of doping in 24 of 26 cases, and the site, shape or spin in 10 of 14, some of them measured on thicker crystals, and two hosts' ionisation energies missed by 3% on average. Before doubtful measurements were set aside those were 25 of 29, 10 of 15 and, for three hosts, 6%. No formation energy was checked against a measurement. In r²SCAN+rVV10, and mostly in Mo and W dichalcogenides, a cell about twice as large moved formation energies and levels by 0.02 eV on average (under 1% of the mean energy or gap), though a shallow carrier's can move by 0.2. In that functional VASP repeated 49 formation energies to 0.02 eV on average (0.7% of their mean size), and 99 levels to under 0.01 eV (0.3% of the gap). In 59 cases from across this kind, a search with three times the starts found an HSE06 state that was over 0.1 eV lower (4% of a typical gap) at 10 of 195 charges, by up to 0.85 eV, though at none in a Mo or W dichalcogenide.", "definitions": "A defect counts as named while its guests stay near their sites and no other atom leaves its own by most of a bond. Other defects of the same atoms, such as swaps, weren't searched in full. Charge transition levels are thermodynamic, between the lowest shapes and spins found at each charge, and include the weakly screened energy of charging a sheet in vacuum. Of the band gaps, only the screened hybrid's and G₀W₀'s have that energy too, so a level just beyond another method's edge (a negative depth) can be inside a free sheet's gap. The screened hybrid's depths can be a few tenths of an eV too large, as its gap is mostly wider than G₀W₀'s and lacks spin–orbit coupling. A substrate or a dielectric would narrow the gap, and make donors and acceptors shallower. A carrier spreads over the cell if its mean weight on the outer half of the atoms is over 60% of that on all. A charge that is only such a carrier isn't counted, and a method that doesn't hold a charge has no value for its levels. A defect that is positive at mid-gap acts as a donor, and one that is negative as an acceptor, while a neutral one may still be a deep trap. There two charges are given where a level lies within 0.1 eV, and a neutral defect's spread carrier counts as given up. The screening length is 2π times the in-plane polarisability. One-electron levels are Kohn–Sham eigenvalues above that method's valence band, aligned by the far atoms with no charge correction. They're among the ten bands on either side of the last filled one, less those that spread over the cell. Without spin or spin–orbit coupling each holds two electrons. HSE06's solid reservoirs have r²SCAN+rVV10's cells, which are scaled to its own minimum unless they hold layers, chains or molecules. In a limit that is rich in one of the host's elements, the monolayer sets the other's, and no further compound is considered. A method in which the monolayer is unstable against its elements has no such limits. Heights count from the bent sheet, and nearest atoms are in Å from the defect's middle, with z along the normal. Moments are Hirshfeld's. A small v is a vacancy.", "notes": ["F_S–v_S(across)(+1) is counted, in r²SCAN+rVV10 and the runs that start from it, with another shape. There: One F lies 0.34 Å inwards and 0.53 Å sideways from a site of S, with 1 Sn at 2.11 Å. From it, that site's other neighbours are 2 Sn at 2.56 Å. A site of S is empty, and around it Sn–Sn is 3.26 and 3.88 (×2) Å, against 3.66 Å in the perfect sheet. The two sites are 3.61 Å apart. The sheet bends by 0.2 Å across the cell.", "At the charge -2, r²SCAN+rVV10 didn't hold a further electron at the defect.", "The charge +3 wasn't tried, and may be stable too."], "host_values": {"lattice_constants_Å": {"HSE06": [3.66], "r²SCAN+rVV10": [3.655], "rev-vdW-DF2": [3.683]}, "bonds_in_HSE06_Å": {"Sn–S": [2.56]}, "band_gap_eV": {"HSE06": 2.52, "screened hybrid": 3.58, "r²SCAN+rVV10": 1.95, "rev-vdW-DF2": 1.48, "r²SCAN+rVV10 with spin–orbit coupling": 1.96, "G₀W₀ from r²SCAN, on HSE06's structure": 3.38}, "valence_band_from_the_vacuum_eV": {"HSE06": -7.44, "screened hybrid": -8.03, "r²SCAN+rVV10": -7.11, "rev-vdW-DF2": -6.95, "r²SCAN+rVV10 with spin–orbit coupling": -7.11}, "static_screening_length_in_r²SCAN+rVV10_Å": 46.2, "carriers_trapped_by_the_perfect_sheet": {"about": "In the same cells and methods, the sheet with no defect was searched for a pair of holes or of electrons that traps itself, from joined atoms and broken bonds, and in HSE06 for a single carrier, from a few distortions. A positive depth means that they are lower trapped than in the band, and a negative one that the state is metastable. No barrier to trapping was calculated, and none of this was checked against a measurement.", "states": [{"carriers": "two holes", "structure_in_HSE06": "Of the host's atoms, these have drawn together: S–S from 3.66 to 2.11 Å. Of the host's atoms, these have drawn apart: S–Sn from 2.56 to 3.73 Å and S–Sn from 2.56 to 3.74 Å. The sheet bends by 0.2 Å across the cell.", "transition": "(+2/0)", "above_the_valence_band_eV": {"HSE06": 0.08, "screened hybrid": 0.51, "r²SCAN+rVV10": -0.37}}]}, "formation_energy_eV_per_formula_unit": {"HSE06": -1.36, "r²SCAN+rVV10": -1.38, "rev-vdW-DF2": -1.11}}, "formation_energy_when_neutral_eV": {"from F₂ gas and α-S": {"HSE06": -0.7, "r²SCAN+rVV10": -0.72, "rev-vdW-DF2": -1.19}, "on the two limits": "They are lower bounds, since a guest's own compounds with the host's elements may form first, which can raise them by several eV.", "Sn-rich, with F from F₂ gas": {"HSE06": -2.06, "r²SCAN+rVV10": -2.1, "rev-vdW-DF2": -2.3}, "S-rich, with F from F₂ gas": {"HSE06": -0.7, "r²SCAN+rVV10": -0.72, "rev-vdW-DF2": -1.19}}, "energy_to_part_it_into_its_two_neutral_defects_eV": {"HSE06": 0.89, "r²SCAN+rVV10": 0.8, "rev-vdW-DF2": 0.57}, "charge_with_the_Fermi_level_at_mid_gap": {"HSE06": "+1", "screened hybrid": "+1", "r²SCAN+rVV10": "+1", "rev-vdW-DF2": "+1 or 0"}, "charges_stable_within_the_gap": {"HSE06": [2, 1, 0, -1], "screened hybrid": [2, 1, 0, -1]}, "charge_transition_levels": [{"transition": "(+2/+1)", "caution": "Some of these results are doubtful; see the notes after them.", "from_the_vacuum_eV": {"HSE06": -7.08, "screened hybrid": -7.13, "r²SCAN+rVV10": -7.22, "rev-vdW-DF2": -7.27, "r²SCAN+rVV10 with spin–orbit coupling": -7.21}, "above_the_valence_band_eV": {"HSE06": 0.36, "screened hybrid": 0.89, "r²SCAN+rVV10": -0.11, "rev-vdW-DF2": -0.33, "r²SCAN+rVV10 with spin–orbit coupling": -0.1}, "below_the_conduction_band_eV": {"HSE06": 2.16, "screened hybrid": 2.69, "r²SCAN+rVV10": 2.06, "rev-vdW-DF2": 1.81, "r²SCAN+rVV10 with spin–orbit coupling": 2.06}, "notes_on_the_results": {"caution": ["At the charge +1, r²SCAN+rVV10 has another shape or spin than HSE06, and rev-vdW-DF2 starts from that."]}}, {"transition": "(+1/0)", "caution": "Some of these results are doubtful; see the notes after them.", "from_the_vacuum_eV": {"HSE06": -5.97, "screened hybrid": -6.06, "r²SCAN+rVV10": -5.96, "rev-vdW-DF2": -6.15, "r²SCAN+rVV10 with spin–orbit coupling": -5.95}, "above_the_valence_band_eV": {"HSE06": 1.47, "screened hybrid": 1.97, "r²SCAN+rVV10": 1.16, "rev-vdW-DF2": 0.8, "r²SCAN+rVV10 with spin–orbit coupling": 1.16}, "below_the_conduction_band_eV": {"HSE06": 1.05, "screened hybrid": 1.62, "r²SCAN+rVV10": 0.8, "rev-vdW-DF2": 0.69, "r²SCAN+rVV10 with spin–orbit coupling": 0.8}, "notes_on_the_results": {"caution": ["At the charge +1, r²SCAN+rVV10 has another shape or spin than HSE06, and rev-vdW-DF2 starts from that."]}}, {"transition": "(0/-1)", "from_the_vacuum_eV": {"HSE06": -5.39, "screened hybrid": -5.4, "r²SCAN+rVV10": -5.3, "rev-vdW-DF2": -5.54, "r²SCAN+rVV10 with spin–orbit coupling": -5.29}, "above_the_valence_band_eV": {"HSE06": 2.05, "screened hybrid": 2.63, "r²SCAN+rVV10": 1.81, "rev-vdW-DF2": 1.41, "r²SCAN+rVV10 with spin–orbit coupling": 1.82}, "below_the_conduction_band_eV": {"HSE06": 0.47, "screened hybrid": 0.96, "r²SCAN+rVV10": 0.14, "rev-vdW-DF2": 0.08, "r²SCAN+rVV10 with spin–orbit coupling": 0.14}}], "agreement_of_the_methods": "HSE06, r²SCAN+rVV10 and rev-vdW-DF2 agree on the sign of the formation energy from the elements, and span 0.49 eV, or 41% of the largest. HSE06, screened hybrid, r²SCAN+rVV10 and rev-vdW-DF2 agree on its charge at mid-gap, though a level lies close to there. From the vacuum, the 4 functionals' (+2/+1) levels span 0.19 eV, or 8% of HSE06's gap. From the vacuum, the 4 functionals' (+1/0) levels span 0.19 eV, or 8% of HSE06's gap. From the vacuum, the 4 functionals' (0/-1) levels span 0.24 eV, or 10% of HSE06's gap.", "states": [{"charge": 2, "method": "HSE06", "net_spin_μB": 1, "structure": "One F lies 0.50 Å inwards and 0.35 Å sideways from a site of S, with 1 Sn at 2.12 Å. From it, that site's other neighbours are 2 Sn at 2.38 and 2.85 Å. A site of S is empty, and around it Sn–Sn is 3.89, 4.06 and 4.17 Å, against 3.66 Å in the perfect sheet. The two sites are 3.59 Å apart.", "largest_moments_μB": ["Sn 0.36", "S 0.24", "S 0.21", "S 0.06"], "Bader_charges_e": ["F -0.80"], "one_electron_levels_in_the_gap_eV": {"HSE06": ["0.73: up, filled, 59% on S, 37% on Sn", "2.04: down, empty, 58% on S, 39% on Sn"], "r²SCAN+rVV10 with spin–orbit coupling": ["0.59: filled", "1.42: empty"]}, "charge_correction_eV": 2.38, "nearest_atoms": ["F -0.88 0.70 0.93", "Sn 0.83 1.70 0.17", "Sn -2.84 1.48 -0.18", "Sn -0.99 -1.91 -0.19", "Sn 2.87 -1.94 0.29", "S -0.86 2.43 -1.47", "S 2.42 0.30 1.41", "S -2.75 3.48 1.37", "S -2.77 -0.64 -1.55", "S 0.83 3.66 1.57", "S 4.41 -0.74 -1.31", "S -4.50 0.37 1.37", "S 0.87 -2.84 1.45", "S 2.72 -3.81 -1.38", "S -2.73 -2.79 1.36", "S 2.66 2.46 -1.39", "S -0.93 -3.99 -1.56"]}, {"charge": 1, "method": "HSE06", "net_spin_μB": 0, "structure": "One F lies 0.37 Å inwards and 0.49 Å sideways from a site of S, with 2 Sn at 2.13 and 2.32 Å. From it, that site's other neighbours are 1 Sn at 2.92 Å. A site of S is empty, and around it Sn–Sn is 3.67, 3.74 and 4.13 Å, against 3.66 Å in the perfect sheet. The two sites are 3.59 Å apart. The sheet bends by 0.2 Å across the cell.", "Bader_charges_e": ["F -0.80"], "one_electron_levels_in_the_gap_eV": {"HSE06": ["0.62: filled, 64% on S, 34% on Sn"], "r²SCAN+rVV10 with spin–orbit coupling": ["0.24 (×2): filled", "1.64 (×2): empty"]}, "charge_correction_eV": 0.6, "nearest_atoms": ["F -0.96 0.77 1.01", "Sn 0.84 1.51 0.14", "Sn -0.71 -1.77 -0.42", "Sn -2.80 1.41 -0.24", "S -0.81 2.35 -1.52", "Sn 2.92 -2.05 0.43", "S -2.71 3.42 1.31", "S 2.48 0.24 1.48", "S 0.88 3.53 1.51", "S -2.53 -2.74 1.19", "S 4.45 -0.85 -1.22", "S -4.46 0.33 1.33", "S -2.82 -0.64 -1.66", "S 2.71 2.33 -1.38", "S 2.84 -3.88 -1.32", "S -0.78 -4.05 -1.59", "S 0.99 -3.01 1.55", "Sn -0.91 4.58 -0.04"], "next_states_found": [{"higher_by_eV": {"HSE06": 0.0}, "net_spin_μB": 0, "structure": "One F lies 0.30 Å inwards and 0.58 Å sideways from a site of S, with 1 Sn at 2.09 Å. From it, that site's other neighbours are 2 Sn at 2.58 and 2.61 Å. A site of S is empty, and around it Sn–Sn is 3.27 and 3.90 (×2) Å, against 3.66 Å in the perfect sheet. The two sites are 3.59 Å apart. The sheet bends by 0.2 Å across the cell."}]}, {"charge": 0, "method": "HSE06", "net_spin_μB": 1, "structure": "One F lies 0.35 Å inwards and 0.62 Å sideways from a site of S, with 1 Sn at 2.05 Å. From it, that site's other neighbours are 2 Sn at 2.66 Å. A site of S is empty, and around it Sn–Sn is 3.39 and 3.92 (×2) Å, against 3.66 Å in the perfect sheet. The two sites are 3.59 Å apart. The sheet bends by 0.3 Å across the cell.", "largest_moments_μB": ["Sn 0.17", "Sn 0.17", "S 0.09", "S 0.09", "S 0.08", "S 0.08", "S 0.07"], "Bader_charges_e": ["F -0.81"], "one_electron_levels_in_the_gap_eV": {"HSE06": ["0.22: up, filled, 72% on S, 25% on Sn", "1.41: up, filled, 59% on S, 39% on Sn", "0.57: down, filled, 66% on S, 30% on Sn", "2.08: down, empty, 59% on S, 40% on Sn"], "r²SCAN+rVV10 with spin–orbit coupling": ["0.23: filled", "0.44: filled", "1.30: filled", "1.65: empty"]}, "nearest_atoms": ["F -1.18 0.68 1.00", "Sn -2.61 1.51 -0.23", "Sn 1.10 1.32 -0.20", "Sn -0.59 -1.61 -0.19", "Sn 3.25 -1.88 0.57", "S -2.54 3.54 1.31", "S -4.34 0.43 1.31", "S -2.58 -0.60 -1.63", "S -0.78 2.53 -1.63", "S 1.10 3.40 1.31", "S -2.40 -2.65 1.32", "S 4.76 -0.79 -1.22", "S 3.07 -3.73 -1.21", "S 3.08 2.41 -1.47", "S -0.55 -3.88 -1.46", "S 1.23 -2.80 1.62", "S 3.04 0.34 1.61"]}, {"charge": -1, "method": "HSE06", "net_spin_μB": 0, "structure": "One F lies 0.43 Å inwards and 0.62 Å sideways from a site of S, with 1 Sn at 2.04 Å. From it, that site's other neighbours are 2 Sn at 2.69 Å. A site of S is empty, and around it Sn–Sn is 3.45 and 3.94 (×2) Å, against 3.66 Å in the perfect sheet. The two sites are 3.59 Å apart. The sheet bends by 0.4 Å across the cell.", "Bader_charges_e": ["F -0.80"], "one_electron_levels_in_the_gap_eV": {"HSE06": ["0.39: filled, 72% on S, 26% on Sn", "1.41: filled, 61% on S, 38% on Sn"], "r²SCAN+rVV10 with spin–orbit coupling": ["0.40 (×2): filled", "1.36 (×2): filled"]}, "charge_correction_eV": 0.58, "nearest_atoms": ["F -1.19 0.68 0.83", "Sn -2.59 1.50 -0.40", "Sn -0.58 -1.65 -0.35", "Sn 1.15 1.33 -0.34", "Sn 3.22 -1.86 0.63", "S -4.31 0.44 1.20", "S -2.53 3.52 1.20", "S -2.67 -0.59 -1.79", "S -0.81 2.61 -1.78", "S -2.43 -2.67 1.22", "S 1.10 3.45 1.22", "S 4.76 -0.79 -1.18", "S 3.07 -3.72 -1.18", "S 1.25 -2.87 1.67", "S 3.12 0.35 1.68", "S 3.21 2.51 -1.52", "S -0.56 -4.03 -1.52"]}], "lowest_neutral_shapes_of_the_search": [{"method": "r²SCAN+rVV10, roughly, in the small cell", "above_the_lowest_eV": 0.0, "net_spin_μB": 1, "structure": "One F lies 0.38 Å inwards and 0.53 Å sideways from a site of S, with 1 Sn at 2.06 Å. From it, that site's other neighbours are 2 Sn at 2.63 Å. A site of S is empty, and around it Sn–Sn is 3.39, 3.82 and 3.87 Å, against 3.66 Å in the perfect sheet. The two sites are 3.62 Å apart. The sheet bends by 0.2 Å across the cell."}, {"method": "r²SCAN+rVV10, roughly, in the small cell", "above_the_lowest_eV": 0.78, "net_spin_μB": 1, "structure": "One F lies 0.21 Å inwards and 0.46 Å sideways from a site of S, with 1 Sn at 2.01 Å. From it, that site's other neighbours are 2 Sn at 2.72 and 2.91 Å. A site of S is empty, and around it Sn–Sn is 3.75, 3.81 and 4.05 Å, against 3.66 Å in the perfect sheet. The two sites are 3.61 Å apart. The sheet bends by 0.2 Å across the cell."}], "run_times": ["r²SCAN+rVV10 single point in our DFT code (36 atoms): 12 s on 4 vCPUs (AMD EPYC).", "r²SCAN+rVV10 rough relaxations of the search, up to eight in turn, in our DFT code, 16 runs (35 atoms): 42 to 909 s each on 4 vCPUs (AMD EPYC 9755).", "relaxations with a learned potential, and not DFT (35 atoms): 3 s on one shared H100.", "r²SCAN+rVV10 single point in our DFT code, 6 runs (107 to 108 atoms): 35 to 184 s each on 16 vCPUs (AMD EPYC, AMD EPYC 9755).", "r²SCAN+rVV10 relaxation in our DFT code, 9 runs (107 atoms): 182 to 703 s each on 16 vCPUs (AMD EPYC 9755).", "HSE06 single point in our DFT code (108 atoms): 15 s on one H200.", "HSE06 relaxation in our DFT code, 10 runs (107 atoms): 15 to 32 s each on one H100.", "HSE06 search for a lower electronic state in our DFT code, 5 runs (107 atoms): 34 to 42 s each on one H100.", "r²SCAN+rVV10 search for a lower electronic state in our DFT code, 4 runs (107 atoms): 238 to 444 s each on 16 vCPUs (AMD EPYC 9755).", "screened hybrid single point in our DFT code (108 atoms): 28 s on one H200.", "screened hybrid single point with a search for a lower electronic state in our DFT code, 4 runs (107 atoms): 51 to 107 s each on one H100.", "rev-vdW-DF2 single point in our DFT code (108 atoms): 37 s on 16 vCPUs (AMD EPYC).", "rev-vdW-DF2 relaxation with a search for a lower electronic state in our DFT code, 4 runs (107 atoms): 200 to 466 s each on 16 vCPUs (AMD EPYC 9755).", "r²SCAN+rVV10 spin–orbit single point in our DFT code (108 atoms): 14 s on one H200.", "r²SCAN+rVV10 spin–orbit single point with a search for a lower electronic state in our DFT code, 4 runs (107 atoms): 13 to 40 s each on one H100."]}